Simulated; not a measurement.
{"formula": "YMgAg", "space_group": "P-62m", "property": "surface energy and work function", "of": {"face": "(1 0 -1 0)", "terminations": ["Ag, with Y at 0.53 Å beneath it as cut", "Mg, with YMgAg at 1.61 Å beneath it as cut"]}, "method": {"name": "r²SCAN on a slab", "program": "dft", "known_error": "In our r²SCAN tests, work functions were 0.2 eV too low on average and up to 0.7 (37 faces of 16 crystals), and five elements' mean surface energies within 21% of measurement; compounds' are untested."}, "notes": ["The surface stress is rough: in our test on one face of a metal, it went from 0.8 to 1.9 N/m with the mesh and the thickness.", "The cut breaks 18.8 Y–Mg (3.35 to 3.46 Å), 9.4 Mg–Ag (2.95 Å) and 9.4 Y–Ag (3.11 to 3.16 Å) bonds per nm², for the two new faces together.", "The slab's two sides differ, so its energy and stress are their means, and any pair of numbers is in the order of the terminations.", "The slab is bare and stoichiometric. A learned potential (PET-OMat) chose its cut and starting positions, from which r²SCAN relaxed it, with its middle held. A reconstruction may have been missed, and no other thickness was tried."], "structure": {"cell": {"a": 7.633, "c": 4.187}, "sites": [["Y", "3f", 0.4136, 0, 0], ["Mg", "3g", 0.7563, 0, 0.5], ["Ag", "1a", 0, 0, 0], ["Ag", "2d", "1/3", "2/3", 0.5]], "relaxed_in": "r²SCAN", "starting_structure": "a measured one from the Crystallography Open Database", "slab": {"atoms": 18, "thickness_A": 13.2, "surface_cell": {"a": 4.19, "b": 7.63, "gamma": 90.0}}}, "values": {"mean_surface_energy_J_per_m2": 1.12, "work_function_eV": [3.52, 3.46], "mean_tensile_surface_stress_averaged_over_directions_N_per_m": 0.5, "outer_atoms_move_out_from_slab_middle_A": [{"Ag": -0.17}, {"Mg": -0.11}]}, "ground_state": {"method": "r²SCAN", "program": "dft", "energy_above_hull_meV_per_atom": 0, "magnetic_order": "none"}, "notes_on_the_results": {"notes": ["Another cut of this face gives 1.1 J/m², as the mean of its two sides.", "Another cut of this face gives 1.22 J/m²."]}, "run_times": {"this_property": ["The learned potential PET-OMat, first guess at the structure, which DFT may not use (9 atoms): 11 s on 4 vCPUs (Intel Xeon).", "The learned potential PET-OMat, screening and relaxations of candidate slabs, 3 runs (at most 112 atoms): from 25 s (1 face) to 2.9 min (10 faces) on 16 vCPUs, summing to 3.9 min.", "r²SCAN relaxation in a fixed cell, 6 runs (cell with vacuum, 4 steps): from 24 s (27 atoms, 25 k-points) to 4.9 min (72 atoms, 15 k-points) on 16 vCPUs, summing to 8.7 min.", "r²SCAN single point, 7 runs: from 27 s (27 atoms, 64 k-points, cell with vacuum) to 3.9 min (72 atoms, 28 k-points, cell with vacuum) on 16 vCPUs (AMD EPYC), summing to 9.4 min.", "r²SCAN single point, 3 runs (9 atoms): from 29 s (1,024 k-points) to 91 s (1,127 k-points) on 4 vCPUs (AMD EPYC), summing to 3.3 min.", "Together these used 6.1 vCPU-hours.", "These runs were for 6 cuts of its faces together."]}}